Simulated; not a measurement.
{"formula": "AuInS", "space_group": "P2_1/c", "property": "elastic stiffness", "method": {"name": "r²SCAN, from the stresses under strains of about 1% with the atoms relaxed, at 0 K", "program": "dft", "known_error": "In our tests of r²SCAN on semiconductors and insulators without moments, the bulk modulus was typically 6% from the measured one (167 crystals), and the shear modulus 4%, mostly too high (57)."}, "notes": ["The constants are the independent ones, in Voigt's notation, with x along a and y in the plane of a and b.", "The first three moduli are a polycrystal's, as Hill's means of Reuss's and Voigt's bounds, and they give the sound speeds and the Debye temperature. The hydrostatic bulk modulus is a single crystal's, in the limit of zero pressure. The minimum conductivity is Cahill's estimate of what vibrations alone would carry in the same solid fully disordered, at high temperature, and isn't the crystal's.", "An elastically stable crystal can still have unstable vibrations.", "The values leave out spin–orbit coupling.", "The remaining notes are on the crystal's structure and ground state.", "The gap in r²SCAN is typically 20 to 30% too narrow, by our tests."], "caution": "Some of these results are doubtful; see the notes after them.", "values": {"bulk_modulus_GPa": 57.0, "shear_modulus_GPa": 23.6, "young_modulus_GPa": 62.3, "poisson_ratio": 0.32, "elastically_stable": true, "elastic_constants_GPa": {"C11": 189, "C12": 83.9, "C13": 30.3, "C22": 157, "C23": 39.8, "C33": 38.2, "C44": 12.5, "C55": 12.8, "C66": 46.9, "C15": 10.2, "C25": -0.5, "C35": -3.2, "C46": -5.7}, "density_g_per_cm3": 8.22, "hydrostatic_bulk_modulus_GPa": 37.1, "bulk_modulus_bounds_GPa": [37.1, 76.9], "shear_modulus_bounds_GPa": [17.4, 29.8], "universal_anisotropy_index": 4.6, "bulk_over_shear_modulus": 2.41, "young_moduli_along_x_y_z_GPa": [131, 99.0, 26.4], "linear_compressibilities_along_x_y_z_per_TPa": [1.13, -1.01, 26.8], "longitudinal_sound_speed_km_per_s": 3.28, "transverse_sound_speed_km_per_s": 1.7, "mean_sound_speed_km_per_s": 1.9, "debye_temperature_K": 198, "minimum_lattice_thermal_conductivity_W_per_m_K": 0.46}, "structure": {"cell": {"a": 6.608, "b": 6.419, "c": 7.206, "beta": 114.58}, "sites": [["Au", "4e", 0.2342, 0.2417, 0.2561], ["In", "4e", 0.3674, 0.6139, 0.1963], ["S", "4e", 0.1397, 0.6263, 0.8017]], "relaxed_in": "r²SCAN", "starting_structure": "a calculated one from the Alexandria database"}, "ground_state": {"method": "r²SCAN", "program": "dft", "energy_above_hull_meV_per_atom": 42, "magnetic_order": "none"}, "notes_on_the_results": {"notes": ["The crystal is so anisotropic that its polycrystal's moduli are only a rough guide."]}, "run_times": {"this_property": ["r²SCAN relaxation in a fixed cell for the elastic constants, 9 runs (12 atoms, 72 k-points): from 10 s (3 steps) to 23 s (5 steps) on 16 vCPUs (AMD EPYC), summing to 2.5 min."]}}